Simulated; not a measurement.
{"formula": "CuMg3O4", "space_group": "Pm-3m", "property": "phonon spectrum", "method": {"name": "harmonic phonons by finite displacements in r²SCAN", "program": "Our DFT code for the forces and phonopy 4.13 for the dynamical matrices, with our own scripts for the force constants, their interpolation and the sums", "known_error": "In our tests of r²SCAN, 11 of 136 crystals with a measured structure had an imaginary mode, and in 7 crystals whose lowest mode was at 20i to 73i cm⁻¹, VASP's lay within 9 cm⁻¹ of it. Those tests had phonopy's usual interpolation, and not this one, which hasn't been tested against measurement. It's least sure for the softest sound waves, which it can make too stiff or too soft, above all in layers, chains or molecules."}, "notes": ["The force constants are from frozen waves at 7 distinct wavevectors, on a superlattice that is at least 11 Å across.", "Its magnetic state has less symmetry than its space group, as has any distortion that comes with it, which can split modes, and where it makes two kinds of one named point, the softer is listed.", "The electrons are smeared by 0.15 eV, which weakens any anomaly that comes from the Fermi surface.", "The zone's boundary is listed only where a wave doubles the cell.", "The k-points can move a metal's low modes far: in our tests a denser mesh raised one by half in one metal, and made a large imaginary one real in another.", "The spectrum is that of this magnetic state, and weak moments that the real metal lacks could hide an instability.", "A negative frequency is an imaginary one.", "The remaining notes are on the crystal's structure and ground state.", "Without a U, r²SCAN can turn an insulating oxide or halide with moments into a metal.", "r²SCAN can give a metal moments that are too large, or that the real one lacks, and can choose the wrong order."], "caution": "Some of these results are doubtful; see the notes after them.", "values": {"has_imaginary_modes": true, "most_imaginary_frequency_cm-1": -375, "most_imaginary_at": "R", "highest_frequency_cm-1": 608, "optical_frequencies_at_gamma_cm-1": [214, 214, 216, 273, 273, 274, 380, 380, 387, 410, 410, 419, 430, 430, 440, 455, 455, 467, 534, 534, 540], "frequencies_at_zone_boundary_cm-1": {"R": [-375, -93, 193, 193, 194, 265, 268, 268, 279, 285, 356, 356, 359, 370, 376, 376, 407, 454, 456, 456, 554, 565, 565, 566], "M": [-362, 184, 194, 194, 265, 270, 301, 301, 329, 342, 342, 351, 379, 381, 381, 411, 423, 437, 468, 468, 475, 547, 547, 574], "X": [151, 153, 155, 199, 201, 217, 305, 305, 330, 337, 340, 374, 379, 409, 415, 420, 436, 443, 479, 487, 499, 508, 522, 554]}, "dispersion_cm-1": {"(ζ, 0, 0)": {"ζ = 0": [0, 0, 0, 214, 214, 216, 273, 273, 274, 380, 380, 387, 410, 410, 419, 430, 430, 440, 455, 455, 467, 534, 534, 540], "ζ = 1/8*": [57, 58, 76, 216, 218, 223, 276, 276, 281, 381, 383, 387, 410, 411, 419, 434, 437, 443, 454, 456, 467, 532, 533, 538], "ζ = 1/4*": [105, 106, 138, 215, 217, 246, 285, 286, 301, 342, 382, 384, 400, 414, 419, 435, 444, 451, 461, 471, 475, 524, 530, 535], "ζ = 3/8*": [139, 139, 167, 207, 209, 248, 296, 299, 299, 321, 377, 377, 380, 413, 417, 425, 439, 446, 471, 480, 509, 510, 517, 546], "ζ = 1/2": [151, 153, 155, 199, 201, 217, 305, 305, 330, 337, 340, 374, 379, 409, 415, 420, 436, 443, 479, 487, 499, 508, 522, 554]}, "(ζ, ζ, 0)": {"ζ = 0": [0, 0, 0, 214, 214, 216, 273, 273, 274, 380, 380, 387, 410, 410, 419, 430, 430, 440, 455, 455, 467, 534, 534, 540], "ζ = 1/8*": [64, 80, 116, 221, 221, 226, 275, 278, 293, 371, 386, 395, 404, 417, 420, 421, 446, 449, 451, 464, 467, 529, 533, 535], "ζ = 1/4*": [101, 144, 186, 236, 236, 261, 278, 288, 298, 340, 373, 375, 396, 403, 418, 422, 429, 445, 455, 466, 513, 518, 535, 543], "ζ = 3/8*": [-240, 177, 191, 195, 255, 269, 274, 298, 319, 350, 353, 355, 388, 397, 403, 409, 423, 426, 461, 467, 493, 533, 543, 574], "ζ = 1/2": [-362, 184, 194, 194, 265, 270, 301, 301, 329, 342, 342, 351, 379, 381, 381, 411, 423, 437, 468, 468, 475, 547, 547, 574]}, "(ζ, ζ, ζ)": {"ζ = 0": [0, 0, 0, 214, 214, 216, 273, 273, 274, 380, 380, 387, 410, 410, 419, 430, 430, 440, 455, 455, 467, 534, 534, 540], "ζ = 1/8*": [81, 85, 145, 221, 222, 237, 271, 294, 295, 371, 373, 405, 405, 409, 425, 426, 429, 448, 457, 465, 483, 527, 532, 536], "ζ = 1/4": [141, 142, 202, 231, 232, 266, 311, 314, 322, 325, 326, 386, 387, 399, 405, 422, 428, 439, 442, 443, 478, 542, 544, 588], "ζ = 3/8*": [-228, 130, 195, 199, 208, 254, 257, 266, 294, 297, 370, 375, 387, 389, 393, 393, 407, 432, 433, 434, 503, 561, 561, 604], "ζ = 1/2": [-375, -93, 193, 193, 194, 265, 268, 268, 279, 285, 356, 356, 359, 370, 376, 376, 407, 454, 456, 456, 554, 565, 565, 566]}}, "density_of_states": {"bin_width_cm-1": 40, "percent_of_modes": [0, 1, 2, 3, 7, 6, 9, 8, 7, 12, 19, 10, 3, 8, 4, 0], "percent_imaginary": 1.5}, "mean_frequency_cm-1": null, "zero_point_energy_meV_per_atom": null, "vibrational_entropy_J_per_K_mol_atoms": null, "isochoric_heat_capacity_J_per_K_mol_atoms": null}, "structure": {"cell": {"a": 4.199}, "sites": [["Cu", "1a", 0, 0, 0], ["Mg", "3c", 0, 0.5, 0.5], ["O", "1b", 0.5, 0.5, 0.5], ["O", "3d", 0.5, 0, 0]], "relaxed_in": "r²SCAN", "starting_structure": "a calculated one from the Materials Project"}, "ground_state": {"method": "r²SCAN", "program": "our DFT code", "energy_above_hull_meV_per_atom": 30, "magnetic_order": "antiferromagnetic"}, "notes_on_the_results": {"notes": ["For the interpolation, each force constant is shared among its pair's periodic images, with weights that fall as the seventh power of their distance, and the shares are then adjusted to meet Born and Huang's conditions of rotational invariance and zero stress. That leaves the modes at the superlattice's own wavevectors as they were calculated.", "The imaginary modes weren't calculated again with more k-points, although too few can make one where the bands are steep.", "There are imaginary modes at 3 of the 7 wavevectors that were calculated. The lowest calculated mode is 375i cm⁻¹ at R. It has 100% of its kinetic energy on O. O moves furthest. So in r²SCAN the crystal would distort at 0 K, but that functional can invent such a mode in a magnetic metal. In our test it gave a stable ferromagnet (hcp Co) a mode of about 250i cm⁻¹ in two codes, where PBEsol has a real one at 266 cm⁻¹.", "The sums over the modes don't count as values, since they need every mode to be real. With every imaginary mode, which is 1.5% of all, taken as a real one of the same size, the sums over the zone give a mean frequency of 360 cm⁻¹, a zero-point energy of 66.9 meV per atom, and at 298 K an entropy of 16.2 and a heat capacity of 19.3 J/(K·mol of atoms).", "It's calculated as a metal, without LO–TO splitting, so if the real crystal has a gap, the top of each band of modes may be too low.", "The forces are those of its calculated antiferromagnetic order at 0 K.", "The dispersion's lines are in the reciprocal axes of the conventional cell, and run from Γ up to the wave that doubles the primitive cell. A point with * is interpolated, which is least sure for the lowest branches, and can make a real mode imaginary, or an imaginary one real. The moments make some equivalent directions unlike. Each line is only one of those, and its indices don't say which.", "The remaining notes are on the crystal's structure and ground state.", "In its magnetic order, a distortion strains the crystal by up to 0.3%, which is averaged out in the structure that is given."]}, "run_times": {"this_property": ["Our DFT code, r²SCAN single point, 25 runs (spin-polarised): from 16 s (16 atoms, 576 k-points) to 2.6 min (32 atoms, 288 k-points) on 16 vCPUs (AMD EPYC), summing to 28 min.", "Our DFT code, r²SCAN single point, 12 runs (spin-polarised): from 71 s (32 atoms, 288 k-points) to 3.2 min (64 atoms, 144 k-points) on 16 vCPUs (AMD EPYC), summing to 26 min.", "phonopy, phonon spectrum and thermal properties from given force constants (8 atoms): 2 s on 4 vCPUs (AMD EPYC).", "phonopy, phonon spectrum and thermal properties from given force constants (8 atoms): 1 s on 1 vCPU (Intel Xeon).", "phonopy, phonon density of states from given force constants (8 atoms): 1 s on 1 vCPU (Intel Xeon).", "phonopy, phonon dispersion from given force constants (8 atoms): 1 s on 1 vCPU (Intel Xeon).", "Together these used 14 vCPU-hours."]}}